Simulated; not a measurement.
{"formula": "Sr2CuInO3S", "space_group": "P4/nmm", "property": "large polarons", "method": {"name": "r²SCAN, by Fröhlich's model and Feynman's solution of it, from the band masses, the Born charges and the vibrations at Γ", "program": "dft", "known_error": "In our tests on six simple semiconductors and halides, the electrons' coupling lay within 20% of the value that follows from measurements in five (listed by Devreese, arXiv:cond-mat/0004497) and was half of it in CuCl (whose measured phonon we took from memory), and holes, edges of d or f bands and compounds of Pb, Bi or Po weren't tested."}, "notes": ["The remaining notes are on the crystal's structure and ground state.", "r²SCAN puts Cu's and Ag's filled d levels too high, so such a compound's gap is typically 0.8 to 1.5 eV too narrow, and can close."], "caution": "Some of these results are doubtful; see the notes after them.", "structure": {"origin_choice": 2, "cell": {"a": 4.09, "c": 15.518}, "sites": [["Sr", "2c", 0.25, 0.25, 0.1767], ["Sr", "2c", 0.25, 0.25, 0.4132], ["Cu", "2a", 0.75, 0.25, 0], ["In", "2c", 0.25, 0.25, 0.6998], ["O", "2c", 0.25, 0.25, 0.5651], ["O", "4f", 0.75, 0.25, 0.276], ["S", "2c", 0.25, 0.25, 0.9158]], "relaxed_in": "r²SCAN", "starting_structure": "a calculated one from the Materials Cloud three-dimensional crystals database, as copied in the data set Massive Atomic Diversity"}, "values": {"electron_frohlich_coupling": null, "electron_polaron_binding_meV": null, "electron_polaron_mass_m_e": null, "hole_frohlich_coupling": null, "hole_polaron_binding_meV": null, "hole_polaron_mass_m_e": null, "mean_longitudinal_polar_phonon_meV": null}, "ground_state": {"method": "r²SCAN", "program": "dft", "energy_above_hull_meV_per_atom": 68, "magnetic_order": "none"}, "notes_on_the_results": {"notes": ["A vibration at Γ is imaginary, at 33i cm⁻¹, so the crystal would distort. That vibration's kinetic energy is 53% Sr and 44% O. The model can't be solved with that vibration. ε∞, which doesn't depend on the vibrations, is 4.93."]}, "run_times": {"this_property": ["r²SCAN DFPT Γ-point phonons, permittivity and Born charges with their ground state (16 atoms, 98 k-points, further k-points of its own for the field's response): 1.8 min on 16 vCPUs (AMD EPYC).", "r²SCAN DFPT Γ-point phonons with their ground state (16 atoms, 324 k-points): 2.3 min on 16 vCPUs (AMD EPYC).", "r²SCAN single point with band energies, 2 runs (16 atoms, 32 k-points, bands at 49 k-points): 16 to 23 s each on 4 vCPUs (AMD EPYC).", "Together these used 67 vCPU-minutes."]}}